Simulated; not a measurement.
{"formula": "Zr2PtSi2", "space_group": "C2/m", "property": "electric field gradients and quadrupole couplings", "method": {"name": "r²SCAN", "program": "dft", "known_error": "These runs use's own PAW data, which differ from the ground state's."}, "notes": ["The gradients are for atoms at rest. Vzz is the tensor's principal value of largest size. A coupling is the size of eQVzz/h, for the isotope's tabulated quadrupole moment Q (Stone, IAEA, INDC(NDS)-0833, 2021). A site's number counts its element's sites in the structure's order.", "Spin–orbit coupling is left out, which can move the gradients at and beside Pt. In our tests it moved some heavy elements' by next to nothing, and Bi's in Bi₂Se₃ by over half.", "We haven't compared a gradient at Pt with measurement, so the known error doesn't cover it."], "caution": "Some of these results are doubtful; see the notes after them.", "values": {"sites": {"Zr1": {"Vzz_1e21_V_per_m2": -2.32, "asymmetry": 0.22, "isotope": "91Zr", "quadrupole_coupling_size_MHz": 9.89, "highest_NQR_line_MHz": 2.94}, "Zr2": {"Vzz_1e21_V_per_m2": -3.43, "asymmetry": 0.35, "isotope": "91Zr", "quadrupole_coupling_size_MHz": 14.6, "highest_NQR_line_MHz": 4.27}, "Pt": {"Vzz_1e21_V_per_m2": 13.2, "asymmetry": 0.92, "Vzz_axis": "at 78° to its shortest bond (to Si)"}, "Si1": {"Vzz_1e21_V_per_m2": 1.86, "asymmetry": 0.52}, "Si2": {"Vzz_1e21_V_per_m2": 1.96, "asymmetry": 0.97}}}, "structure": {"cell": {"a": 10.202, "b": 3.968, "c": 9.568, "beta": 117.95}, "sites": [["Zr", "4i", 0.0111, 0, 0.1837], ["Zr", "4i", 0.1893, 0, 0.602], ["Pt", "4i", 0.2835, 0, 0.1451], ["Si", "4i", 0.3681, 0, 0.9359], ["Si", "4i", 0.4739, 0, 0.612]], "relaxed_in": "r²SCAN", "starting_structure": "a calculated one from the Alexandria database"}, "ground_state": {"method": "r²SCAN", "program": "dft", "energy_above_hull_meV_per_atom": 40, "magnetic_order": "none"}, "notes_on_the_results": {"notes": ["By Löwdin's projections in the DFT code, Pt's d orbitals hold 8.95 electrons, and dxy + dx²−y² − (dxz + dyz)/2 − dz² is −0.03, with z along the axis of Vzz. These counts move charge from anions to cations, so they compare only between sites with like neighbours, and to about 0.03 electron. A positive imbalance makes Vzz more positive, but uneven p orbitals, which aren't counted, often outweigh it.", "The gradient at Pt is what is left of large parts that cancel.", "At Zr1, Zr2, Si1 and Si2, a coarser mesh of k-points may change the gradient by up to a quarter, or by 0.04 × 10²¹ V/m² where it is small.", "Where the asymmetry is near 1, Vzz's sign and axis say little.", "The remaining notes are on the crystal's structure and ground state.", "Another structure of this formula, one from Alexandria in space group Immm, lies 6 meV per atom below the crystal."]}, "run_times": {"this_property": ["r²SCAN single point with electric field gradients (10 atoms, 2,688 k-points): 43 s on 16 vCPUs (Intel Xeon).", "r²SCAN single point with electric field gradients on a coarser k-mesh as a check (10 atoms, 1,080 k-points): 79 s on 4 vCPUs (Intel Xeon).", "r²SCAN single point (10 atoms, 540 k-points): 11 s on 16 vCPUs (AMD EPYC).", "Together these used 20 vCPU-minutes."]}}